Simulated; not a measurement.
{"formula": "Cs2MgCd2Se4", "space_group": "C2/m", "property": "band gap", "method": {"name": "HSE06, without phonons or spin–orbit coupling, but for the values that name the coupling", "program": "dft", "known_error": "In our tests on 150 semiconductors to which it gave 1 to 4 eV, HSE06 missed the measured gap by 0.3 eV on average, and was up to about 1 eV too narrow in ionic ones."}, "notes": ["In our tests on 16 gaps under 4 eV, HSE06 with the coupling was 0.2 eV narrower than measured on average, and it can be 1 eV narrower in an ionic crystal."], "values": {"band_gap_eV": 2.6, "gap_type": "direct", "valence_top_at": "Γ", "conduction_bottom_at": "Γ", "least_direct_gap_eV": 2.6, "band_gap_with_spin_orbit_eV": 2.52}, "structure": {"cell": {"a": 16.557, "b": 4.16, "c": 8.224, "beta": 106.61}, "sites": [["Cs", "4i", 0.1235, 0, 0.5436], ["Mg", "2a", 0, 0, 0], ["Cd", "4i", 0.3318, 0, 0.0206], ["Se", "4i", 0.2082, 0, 0.1874], ["Se", "4i", 0.4863, 0, 0.2114]], "relaxed_in": "r²SCAN+rVV10", "starting_structure": "a calculated one from the Alexandria database"}, "ground_state": {"method": "r²SCAN+rVV10", "program": "dft", "energy_above_hull_meV_per_atom": 47, "band_gap_eV": 2.17, "magnetic_order": "none"}, "notes_on_the_results": {"notes": ["The gap with spin–orbit coupling is HSE06's, less the 0.08 eV that the coupling takes from the gap in r²SCAN on this structure."]}, "run_times": {"this_property": ["HSE06 single point with band energies (9 atoms, 36 k-points, bands at 4 k-points): 25 s on 16 vCPUs (Intel Xeon).", "r²SCAN single point, 2 runs (9 atoms): 17 s (36 k-points) and 23 s (160 k-points) on 4 vCPUs (Intel Xeon).", "r²SCAN single point with band energies, 2 runs (9 atoms, 36 k-points): 21 s (bands at 13 k-points) and 52 s (bands at 85 k-points) on 4 vCPUs (Intel Xeon).", "r²SCAN+SOC single point with band energies (9 atoms, 36 k-points, with a search for the band edges over many further k-points): 6 s on 16 vCPUs (AMD EPYC).", "Together these used 16 vCPU-minutes.", "Of these, the runs added for a study of the band edges with spin–orbit coupling (methods run: r²SCAN, r²SCAN+SOC) used 9.1 vCPU-minutes.", "A calculation may also rest on runs that weren't added for it."]}}